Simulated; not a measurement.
{"formula": "LaSnSi", "space_group": "Cmcm", "property": "orbital make-up of the electronic states", "method": {"name": "r²SCAN, with Löwdin's projections of the states", "program": "our DFT code", "known_error": "In our tests on 61 crystals, our DFT code and VASP agreed within 0.05 eV on a centre and 1 point on a share nine times in ten, but another choice of orbitals often changes a share by 10 to 60% of itself, and typically moves a centre by 0.1 eV, or by 0.3 for an early metal's d and 0.7 for a metal's p."}, "notes": ["Our DFT code projects the states on free atoms' orbitals, made orthogonal by Löwdin's method, and our own script averages over energy, so counts and shares are approximate.", "A shell's centre is the mean energy of the middle 80% of its filled states, over all its element's atoms, and its marks are the means around their 10% and 90% points. Its count includes its share of the bonds, so a formally empty shell has one too.", "Energies are from the Fermi level, and states are counted down to −12 eV, or −17 for La 5d, Sn 5s, Sn 5p and Si 3p. A shell may have gaps between its marks, so its centre is a mean and needn't be a level. Weight in a distant band can pull a mark far out, and the centre too.", "Densities of states are of both spins, and are converged to about 5%, except beside narrow peaks and in dips. Those at the Fermi level are averaged over about 0.1 eV, so beside a steep edge they take in its tail.", "The rest of the states lies in shells that aren't named, such as most elements' outer s, or in no orbital, as between the atoms. Most metals' empty p shells aren't projected on, so their neighbours' counts and shares take in part of that weight.", "The d shell of La is wide enough to take in part of the neighbours' states, so its weight in the filled states and at the Fermi level can be too high.", "The f shell of La is empty in the free atom, so its count is mixed in from other states, and its weight in the filled states and at the Fermi level depends much on the projection.", "These states are calculated without spin–orbit coupling, which would split Sn 5p."], "structure": {"cell": {"a": 4.319, "b": 18.784, "c": 3.993}, "sites": [["La", "4c", 0, 0.0973, 0.25], ["Sn", "4c", 0, 0.7345, 0.25], ["Si", "4c", 0, 0.4641, 0.25]], "relaxed_in": "r²SCAN", "starting_structure": "a calculated one from the Alexandria database"}, "values": {"filled_shells": {"La 5d": {"electrons_per_atom": 2.2, "centre_eV": -1.97, "lower_mark_eV": -7.0, "upper_mark_eV": -0.3}, "La 4f": {"electrons_per_atom": 0.1, "centre_eV": -1.42, "lower_mark_eV": -5.0, "upper_mark_eV": -0.2}, "Sn 5s": {"electrons_per_atom": 1.4, "centre_eV": -6.89, "lower_mark_eV": -9.4, "upper_mark_eV": -2.9}, "Sn 5p": {"electrons_per_atom": 2.6, "centre_eV": -2.3, "lower_mark_eV": -7.2, "upper_mark_eV": -0.4}, "Si 3p": {"electrons_per_atom": 2.8, "centre_eV": -2.54, "lower_mark_eV": -6.8, "upper_mark_eV": -0.7}}, "states_at_the_fermi_level_per_eV_per_atom": 0.42, "mean_states_per_eV_per_atom_in_ranges_from_the_fermi_level": {"−1.5 to 0 eV": 0.68, "−0.3 to 0 eV": 0.58, "0 to 0.3 eV": 0.37, "0 to 1.5 eV": 0.42}, "shares_at_the_fermi_level_percent": {"La 5d": 38, "Sn 5p": 35, "Si 3p": 14, "La 4f": 5, "Sn 5s": 2, "the rest": 4}, "states_at_the_fermi_level_per_eV_per_atom_of_its_element": {"La 5d": 0.49, "La 4f": 0.065, "Sn 5s": 0.032, "Sn 5p": 0.45, "Si 3p": 0.18}}, "ground_state": {"method": "r²SCAN", "program": "our DFT code", "energy_above_hull_meV_per_atom": 67, "magnetic_order": "none"}, "notes_on_the_results": {"notes": ["Within 1.5 eV of the Fermi level the density of states, per eV and atom and averaged over about 0.1 eV, is highest (0.87) at −0.35 eV. Within 1.5 eV of the Fermi level it is lowest (0.26) at +0.45 eV."]}, "run_times": {"this_property": ["Our DFT code, r²SCAN single point with density of states (6 atoms, 9×9×9 k-mesh, 4,352-point k-mesh for the density of states): 58 s on 16 vCPUs (Intel Xeon)."]}}